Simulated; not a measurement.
{"formula": "ScFePt2", "space_group": "P4/mmm", "property": "altermagnetism and spin splitting", "method": {"name": "r²SCAN", "program": "dft", "known_error": "Its classing of a given order agreed with a second analysis for all 137 antiferromagnets in our tests, so it is as sure as the calculated order and structure."}, "notes": ["The values leave out spin–orbit coupling.", "The remaining notes are on the crystal's structure and ground state.", "r²SCAN puts the magnetic metals Cr, Fe and Co too low in energy beside many of their compounds, so one that has been made can seem unstable, most of all where that element is among its competing phases.", "r²SCAN can give a metal moments that are too large, or that the real one lacks, and can choose the wrong order."], "values": {"is_altermagnet": false, "largest_spin_moment_within_a_sphere_μB": 3.05}, "structure": {"cell": {"a": 4.051, "c": 3.746}, "sites": [["Sc", "1a", 0, 0, 0], ["Fe", "1c", 0.5, 0.5, 0], ["Pt", "2e", 0, 0.5, 0.5]], "relaxed_in": "r²SCAN", "starting_structure": "a calculated one from the Alexandria database"}, "ground_state": {"method": "r²SCAN", "program": "dft", "energy_above_hull_meV_per_atom": 69, "magnetic_order": "antiferromagnetic"}, "notes_on_the_results": {"notes": ["In the calculated order, spins are parallel out to 3.75 Å, and opposed in all of the Fe–Fe pairs at 4.05 Å and in all at 5.52 Å. The real crystal's pattern can be another.", "It isn't an altermagnet, since a translation takes one spin's atoms to the other's, which makes the two spins' bands the same at every k-point. None of the orders that were searched is one."]}}